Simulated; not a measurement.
{"formula": "Rb2Pb(OH)6", "space_group": "R-3", "property": "orbital make-up of the electronic states", "method": {"name": "r²SCAN, with Löwdin's projections of the states", "program": "our DFT code", "known_error": "In our tests on 61 crystals, our DFT code and VASP agreed within 0.05 eV on a centre and 1 point on a share nine times in ten, but another choice of orbitals often changes a share by 10 to 60% of itself, and typically moves a centre by 0.1 eV, or by 0.3 for an early metal's d and 0.7 for a metal's p."}, "notes": ["Our DFT code projects the states on free atoms' orbitals, made orthogonal by Löwdin's method, and our own script averages over energy, so counts and shares are approximate.", "A shell's centre is the mean energy of the middle 80% of its filled states, over all its element's atoms, and its marks are the means around their 10% and 90% points. Its count includes its share of the bonds, so a formally empty shell has one too.", "What a shell has below the lowest energy that is counted, as in the 2s bands of N, O and F, is left out, so its count can be short.", "Energies are from the valence-band top, and states are counted down to −12 eV, or −17 for Rb 4p and Pb 6s. A shell may have gaps between its marks, so its centre is a mean and needn't be a level. Weight in a distant band can pull a mark far out, and the centre too.", "The shares of the highest filled and the lowest empty state are means over any states that are degenerate with them. Those within 0.3 eV can differ, since a flatter band nearby can outweigh that state.", "The rest of the states lies in shells that aren't named, such as most elements' outer s, or in no orbital, as between the atoms. Most metals' empty p shells aren't projected on, so their neighbours' counts and shares take in part of that weight.", "These states are calculated without spin–orbit coupling, which would split Pb 6p and Rb 4p.", "The remaining notes are on the crystal's structure and ground state.", "The gap in r²SCAN is typically 20 to 30% too narrow, by our tests."], "values": {"filled_shells": {"Rb 4p": {"electrons_per_atom": 6.0, "centre_eV": -8.27, "lower_mark_eV": -8.4, "upper_mark_eV": -8.0}, "Pb 6s": {"electrons_per_atom": 1.0, "centre_eV": -6.82, "lower_mark_eV": -7.2, "upper_mark_eV": -4.1}, "Pb 6p": {"electrons_per_atom": 1.0, "centre_eV": -3.26, "lower_mark_eV": -5.3, "upper_mark_eV": -1.6}, "O 2p": {"electrons_per_atom": 5.0, "centre_eV": -1.8, "lower_mark_eV": -5.1, "upper_mark_eV": -0.2}, "H 1s": {"electrons_per_atom": 0.3, "centre_eV": -4.56, "lower_mark_eV": -5.8, "upper_mark_eV": -3.4}}, "shares_within_0.3_eV_of_the_valence_band_top_percent": {"O 2p": 97, "the rest": 3}, "shares_within_0.3_eV_of_the_conduction_band_bottom_percent": {"O 2p": 37, "Pb 6s": 27, "H 1s": 5, "the rest": 31}, "shares_of_the_highest_filled_state_percent": {"O 2p": 97, "the rest": 3}, "shares_of_the_lowest_empty_state_percent": {"O 2p": 34, "Pb 6s": 25, "H 1s": 6, "the rest": 36}}, "structure": {"cell": {"a": 6.867, "c": 12.992}, "sites": [["Rb", "6c", 0, 0, 0.2897], ["Pb", "3a", 0, 0, 0], ["O", "18f", 0.0396, 0.4597, 0.7632], ["H", "18f", 0.007, 0.5609, 0.803]], "relaxed_in": "r²SCAN", "starting_structure": "a calculated one, made by putting other elements into a structure from the Materials Project or the Crystallography Open Database and relaxing it with the learned potential PET-OMat"}, "ground_state": {"method": "r²SCAN", "program": "our DFT code", "energy_above_hull_meV_per_atom": 0, "magnetic_order": "none"}, "notes_on_the_results": {"notes": ["The highest energy at which Rb 4p holds most of the states is −8.12 eV, and the next band begins 0.75 eV above that."]}, "run_times": {"this_property": ["Our DFT code, r²SCAN single point with density of states (15 atoms, 5×5×5 k-mesh, 10×10×10 k-mesh for the density of states): 16 s on 16 vCPUs (Intel Xeon)."]}}